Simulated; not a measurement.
{"formula": "Pb2O3", "space_group": "P2_1/c", "property": "relaxed structure and ground state", "method": {"name": "AM05", "program": "VASP 6.6.1", "in_general": "The crystal is relaxed with density functional theory in VASP, a plane-wave PAW code, using AM05, a GGA functional, with spin. DFT starts from a learned potential's guess (PET-MAD or PET-OMat) where that lies near the starting structure, and from the starting structure too where the guess goes far. A few collinear magnetic orders are tried wherever a moment survives, and the relaxation keeps the starting symmetry unless such an order lowers it. All this is at 0 K, for perfectly ordered crystals, without zero-point energy, spin–orbit coupling, a Hubbard U or long-range dispersion forces. VASP gives the energies, forces and stresses, and our own optimiser moves the atoms and the cell, with the stress corrected for the finite cutoff.", "caveats": ["Spin–orbit coupling, which is left out, may narrow or close this gap. In our tests on 186 insulators with lead, pooled over methods from PBE and r²SCAN to hybrids and G₀W₀, it took 0.3 eV off the gap in the median, and up to 1.4."]}, "structure": {"cell": {"a": 7.603, "b": 5.683, "c": 7.87, "beta": 112.77}, "sites": [["Pb", "4e", 0.0884, 0.2459, 0.1159], ["Pb", "4e", 0.3865, 0.7422, 0.8506], ["O", "4e", 0.068, 0.0657, 0.3599], ["O", "4e", 0.1906, 0.5917, 0.5508], ["O", "4e", 0.3693, 0.1285, 0.7639]], "relaxed_in": "AM05", "starting_structure": "a calculated one from the Materials Project", "before_relaxation": {"space_group": "P2_1/c", "cell": {"a": 7.601, "b": 5.681, "c": 7.851, "beta": 112.93}, "sites": [["Pb", "4e", 0.0886, 0.2456, 0.1171], ["Pb", "4e", 0.3877, 0.7417, 0.8539], ["O", "4e", 0.0663, 0.0675, 0.3596], ["O", "4e", 0.1906, 0.5912, 0.5504], ["O", "4e", 0.3687, 0.1269, 0.7651]]}}, "values": {"volume_Å3_per_atom": 15.68, "density_g_per_cm3": 9.8, "band_gap_eV": 1.13, "least_direct_gap_eV": 1.22, "magnetic_order": "none"}, "notes_on_the_results": {"notes": ["Relaxed Pb₂O₃: space group P2_1/c, 20 atoms in the primitive cell, 15.68 Å³ per atom, 9.80 g/cm³", "Neighbours: Pb1 has 6 O at 2.12 to 2.23 Å [PbO₆ octahedron, angles 80 to 98°]. Pb2 has 6 O at 2.29 to 3.01 Å [1 more O at 3.38 Å]. O1 has 4 Pb (1 at 2.22, 2 at 2.23 and 1 at 3.01 Å). O2 has 4 Pb (2 at 2.20, 1 at 2.41 and 1 at 2.72 Å). O3 has 4 Pb (3 at 2.12 to 2.44 and 1 at 2.97 Å). The shortest Pb–Pb distance is 3.32 Å.", "Elemental O couldn't be calculated in AM05, so there is no formation energy.", "Magnetism: no moments survive from a start with parallel spins.", "Band gap (AM05): 1.13 eV, indirect, from a point near k = (0.06, 0.19, −0.06) to the zone-boundary point k = (0.5, 0, 0). The least direct gap is 1.22 eV, at the zone-boundary point k = (0.5, 0, 0). Spin–orbit coupling, which is left out, may narrow or close this gap. In our tests on 186 insulators with lead, pooled over methods from PBE and r²SCAN to hybrids and G₀W₀, it took 0.3 eV off the gap in the median, and up to 1.4. Here k is in the reciprocal axes of the conventional cell."]}, "run_times": {"this_calculation": ["VASP, AM05 single point, 2 runs (20 atoms): 1.7 min (24 k-points, spin-polarised, light settings) and 2.7 min (72 k-points) on 32 vCPUs (AMD EPYC).", "The learned potential PET-OMat, finite-difference Hessian to precondition DFT's relaxation (20 atoms): 15 s on 4 vCPUs (Intel Xeon).", "VASP, AM05 relaxation (20 atoms, 24 k-points, 3 steps): 3.2 min on 32 vCPUs (AMD EPYC).", "VASP, AM05 single point with band energies (20 atoms, 36 k-points, bands at 163 k-points): 8.4 min on 32 vCPUs (AMD EPYC).", "Together these used 8.5 vCPU-hours."]}}